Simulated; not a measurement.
{"formula": "Ba4IrAg2", "space_group": "C2/m", "property": "orbital make-up of the electronic states", "method": {"name": "r²SCAN, with Löwdin's projections of the states", "program": "our DFT code", "known_error": "In our tests on 61 crystals, our DFT code and VASP agreed within 0.05 eV on a centre and 1 point on a share nine times in ten, but another choice of orbitals often changes a share by 10 to 60% of itself, and typically moves a centre by 0.1 eV, or by 0.3 for an early metal's d and 0.7 for a metal's p."}, "notes": ["Our DFT code projects the states on free atoms' orbitals, made orthogonal by Löwdin's method, and our own script averages over energy, so counts and shares are approximate.", "A shell's centre is the mean energy of the middle 80% of its filled states, over all its element's atoms, and its marks are the means around their 10% and 90% points. Its count includes its share of the bonds, so a formally empty shell has one too.", "Energies are from the Fermi level, and states are counted down to −12 eV, or −17 for Ba 5p. A shell may have gaps between its marks, so its centre is a mean and needn't be a level. Weight in a distant band can pull a mark far out, and the centre too.", "Densities of states are of both spins, and are converged to about 5%, except beside narrow peaks and in dips. Those at the Fermi level are averaged over about 0.1 eV, so beside a steep edge they take in its tail.", "The rest of the states lies in shells that aren't named, such as most elements' outer s, or in no orbital, as between the atoms. Most metals' empty p shells aren't projected on, so their neighbours' counts and shares take in part of that weight.", "The empty d shell of Ba is projected on for the shares, and not for the counts.", "The d shell of Ba is wide enough to take in part of the neighbours' states, so its weight at the Fermi level can be too high.", "These states are calculated without spin–orbit coupling, which would split Ba 5p and Ir 5d."], "structure": {"cell": {"a": 16.833, "b": 4.708, "c": 7.007, "beta": 101.44}, "sites": [["Ba", "4i", 0.1466, 0, 0.8165], ["Ba", "4i", 0.4202, 0, 0.7436], ["Ir", "2a", 0, 0, 0], ["Ag", "4i", 0.2402, 0, 0.3803]], "relaxed_in": "r²SCAN", "starting_structure": "a calculated one from the Alexandria database"}, "values": {"filled_shells": {"Ba 5p": {"electrons_per_atom": 6.0, "centre_eV": -14.03, "lower_mark_eV": -14.3, "upper_mark_eV": -13.7}, "Ir 5d": {"electrons_per_atom": 8.9, "centre_eV": -1.68, "lower_mark_eV": -2.0, "upper_mark_eV": -1.3}, "Ag 4d": {"electrons_per_atom": 9.9, "centre_eV": -4.83, "lower_mark_eV": -5.4, "upper_mark_eV": -4.3}}, "states_at_the_fermi_level_per_eV_per_atom": 0.49, "mean_states_per_eV_per_atom_in_ranges_from_the_fermi_level": {"−1.5 to 0 eV": 0.65, "−0.3 to 0 eV": 0.53, "0 to 0.3 eV": 0.5, "0 to 1.5 eV": 1.02}, "shares_at_the_fermi_level_percent": {"Ba 5d": 58, "Ir 5d": 4, "Ag 4d": 1, "the rest": 36}, "states_at_the_fermi_level_per_eV_per_atom_of_its_element": {"Ba 5d": 0.5, "Ir 5d": 0.14, "Ag 4d": 0.019}}, "ground_state": {"method": "r²SCAN", "program": "our DFT code", "energy_above_hull_meV_per_atom": 43, "magnetic_order": "none"}, "notes_on_the_results": {"notes": ["Within 1.5 eV of the Fermi level the density of states, per eV and atom and averaged over about 0.1 eV, is highest (1.86) at the lower end of that range. Within 1.5 eV of the Fermi level it is lowest (0.18) at −0.80 eV."]}, "run_times": {"this_property": ["Our DFT code, r²SCAN single point with density of states, 2 runs (7 atoms, 320 k-points, 2,250-point k-mesh for the density of states): 65 to 66 s each on 16 vCPUs (AMD EPYC).", "Of these, the runs added for the analysis of the shells (methods run: r²SCAN) used 18 vCPU-minutes.", "Of these, the runs added for the analysis of the Fermi level (methods run: r²SCAN) used 17 vCPU-minutes.", "A calculation may also rest on runs that weren't added for it."]}}